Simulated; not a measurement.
{"formula": "Zr3IrAl3", "space_group": "Cmcm", "property": "orbital make-up of the electronic states", "method": {"name": "r²SCAN, with Löwdin's projections of the states", "program": "our DFT code", "known_error": "In our tests on 61 crystals, our DFT code and VASP agreed within 0.05 eV on a centre and 1 point on a share nine times in ten, but another choice of orbitals often changes a share by 10 to 60% of itself, and typically moves a centre by 0.1 eV, or by 0.3 for an early metal's d and 0.7 for a metal's p."}, "notes": ["Our DFT code projects the states on free atoms' orbitals, made orthogonal by Löwdin's method, and our own script averages over energy, so counts and shares are approximate.", "A shell's centre is the mean energy of the middle 80% of its filled states, over all its element's atoms, and its marks are the means around their 10% and 90% points. Its count includes its share of the bonds, so a formally empty shell has one too.", "Energies are from the Fermi level, and states are counted down to −12 eV, or −17 for Zr 4d and Al 3p. A shell may have gaps between its marks, so its centre is a mean and needn't be a level. Weight in a distant band can pull a mark far out, and the centre too.", "Densities of states are of both spins, and are converged to about 5%, except beside narrow peaks and in dips. Those at the Fermi level are averaged over about 0.1 eV, so beside a steep edge they take in its tail.", "The rest of the states lies in shells that aren't named, such as most elements' outer s, or in no orbital, as between the atoms. Most metals' empty p shells aren't projected on, so their neighbours' counts and shares take in part of that weight.", "These states are calculated without spin–orbit coupling, which would split Ir 5d."], "structure": {"cell": {"a": 3.46, "b": 10.677, "c": 14.095}, "sites": [["Zr", "4c", 0, 0.0036, 0.25], ["Zr", "8f", 0, 0.3113, 0.5919], ["Ir", "4a", 0, 0, 0], ["Al", "4c", 0, 0.2693, 0.25], ["Al", "8f", 0, 0.4093, 0.1028]], "relaxed_in": "r²SCAN", "starting_structure": "a calculated one from the Alexandria database"}, "values": {"filled_shells": {"Zr 4d": {"electrons_per_atom": 3.1, "centre_eV": -1.73, "lower_mark_eV": -4.7, "upper_mark_eV": -0.3}, "Ir 5d": {"electrons_per_atom": 8.1, "centre_eV": -3.27, "lower_mark_eV": -4.9, "upper_mark_eV": -1.4}, "Al 3p": {"electrons_per_atom": 2.3, "centre_eV": -2.88, "lower_mark_eV": -6.1, "upper_mark_eV": -0.8}}, "states_at_the_fermi_level_per_eV_per_atom": 0.57, "mean_states_per_eV_per_atom_in_ranges_from_the_fermi_level": {"−1.5 to 0 eV": 0.8, "−0.3 to 0 eV": 0.62, "0 to 0.3 eV": 0.5, "0 to 1.5 eV": 0.54}, "shares_at_the_fermi_level_percent": {"Zr 4d": 63, "Al 3p": 13, "Ir 5d": 12, "the rest": 12}, "states_at_the_fermi_level_per_eV_per_atom_of_its_element": {"Zr 4d": 0.83, "Ir 5d": 0.49, "Al 3p": 0.17}}, "ground_state": {"method": "r²SCAN", "program": "our DFT code", "energy_above_hull_meV_per_atom": 116, "magnetic_order": "none"}, "notes_on_the_results": {"notes": ["Within 1.5 eV of the Fermi level the density of states, per eV and atom and averaged over about 0.1 eV, is highest (1.03) at −1.35 eV. It stays above half of that from −1.78 to +0.08 eV, which reaches beyond those 1.5 eV. Within 1.5 eV of the Fermi level it is lowest (0.49) at +0.15 eV."]}, "run_times": {"this_property": ["Our DFT code, r²SCAN single point with density of states (14 atoms, 363 k-points, 2,000-point k-mesh for the density of states): 34 s on 16 vCPUs (AMD EPYC)."]}}